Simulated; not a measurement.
{"series": "A molecule breaks one of a surface atom's bonds (the etchant: HF; the proton's relay: HF; the surface: Ge(110), with one H on each top Ge atom; the site: 1; the atom's end groups: F₂; the atom's bonds to the solid: 2; the earlier steps: 1 × HF; the kind of bond: one to the solid)", "what_changes": "the bond", "about": "These values are gathered from the members' own records, and the series may have further members that aren't given here. A pair of members is compared in the methods that have both. The methods disagree on it if two put it in opposite orders, each by more than any stated margin, and it's otherwise too close to tell if one is within that margin. Signs are counted likewise. A percentage is null where the mean size is within the margin. Agreement between methods doesn't show that they're right.", "quantities": [{"quantity": "the barrier from the lowest earlier minimum on the surface to the saddle, in eV", "methods_and_checks": ["Plane-wave PAW DFT on slabs in VASP 6.6.1, with no zero-point terms. A learned potential proposed the structures, r²SCAN+rVV10 converged them, and any other method is a single point on those. Where 17 saddles from the same search were set against experiments, mostly for small molecules on silicon and metals, r²SCAN+rVV10's energy from the gas was off by 0.38 eV on average (70% of their mean size), and too low in 16. Against seven measured activation energies of eliminations from silanes, halodisilanes and germanes in the gas, r²SCAN+rVV10 with zero-point terms was off by 0.18 eV on average (8%), and missed our mark on the changes between like reactions (0.28 eV off, or about 100% of their mean size). On those molecules ωB97M-V (7%) and CCSD(T) (5%) met our marks. The highest step of one atom's removal didn't predict the measured activation energies of eight whole etches of Si and SiO₂, and missed our mark. Three of those, all by halogens or their atoms, had a stage for which no path to a stable product was found, and the other five were off by 0.8 eV on average (about 80%). These checks, and any counts of repeated searches, are from calculations in our DFT code, another code. The quickest 26 of 28 steps that were searched afresh in both codes had the same sort of outcome, though in one a search found only a part of the path. Their r²SCAN+rVV10 barriers and other energies differed by a mean 0.018 eV (under 2%), and by at most 0.05 eV but for two reaction energies (0.13 and 0.28 eV), whose searches probably found different products. The other 2 weren't compared. RPBE has no dispersion term, so can put a state that dispersion binds, as it does a large adsorbed molecule, far too high. The methods' agreement is therefore also counted without it. A value “on a cluster” is a hybrid's on the slab, corrected to the named method on a cluster that is cut from it, and so isn't independent of that hybrid's."], "members": [{"member": "to *Ge (a back bond)", "note": "Its own record lists a doubt. On its path the second molecule reacts by itself, and relays no proton, and the first only takes its place afterwards. Earlier steps pressed their atoms into a tight place, and the value includes the relief of any strain there.", "r²SCAN+rVV10": 1.67, "HSE06-D3(BJ)": 1.85, "rev-vdW-DF2": 1.59, "RPBE": 1.66, "ωB97M-V on a cluster": 1.93}, {"member": "to *GeH (a chain bond)", "note": "Earlier steps pressed their atoms into a tight place, and the value includes the relief of any strain there.", "r²SCAN+rVV10": 1.82, "HSE06-D3(BJ)": 2.13, "rev-vdW-DF2": 1.73, "RPBE": 2.07, "ωB97M-V on a cluster": 2.34}], "agreement": {"margin": 0.03, "all methods but RPBE and ωB97M-V on a cluster": {"on_each_member's_sign": {"agree": 2, "disagree": 0}, "on_each_pair's_order": {"agree": 1, "disagree": 0}}, "all methods": {"on_each_member's_sign": {"agree": 2, "disagree": 0}, "on_each_pair's_order": {"agree": 1, "disagree": 0}}, "HSE06-D3(BJ) against r²SCAN+rVV10": {"on_each_member's_sign": {"agree": 2, "disagree": 0}, "on_each_pair's_order": {"agree": 1, "disagree": 0}, "mean_difference": 0.245, "mean_absolute_difference_as_percent_of_the_mean_size": 14.0, "mean_absolute_difference_in_changes_between_members_as_percent_of_their_mean_size": 86.7}, "rev-vdW-DF2 against r²SCAN+rVV10": {"on_each_member's_sign": {"agree": 2, "disagree": 0}, "on_each_pair's_order": {"agree": 1, "disagree": 0}, "mean_difference": -0.085, "mean_absolute_difference_as_percent_of_the_mean_size": 4.9, "mean_absolute_difference_in_changes_between_members_as_percent_of_their_mean_size": 6.7}, "RPBE against r²SCAN+rVV10": {"on_each_member's_sign": {"agree": 2, "disagree": 0}, "on_each_pair's_order": {"agree": 1, "disagree": 0}, "mean_difference": 0.12, "mean_absolute_difference_as_percent_of_the_mean_size": 7.4, "mean_absolute_difference_in_changes_between_members_as_percent_of_their_mean_size": 173.3}, "ωB97M-V on a cluster against r²SCAN+rVV10": {"on_each_member's_sign": {"agree": 2, "disagree": 0}, "on_each_pair's_order": {"agree": 1, "disagree": 0}, "mean_difference": 0.39, "mean_absolute_difference_as_percent_of_the_mean_size": 22.3, "mean_absolute_difference_in_changes_between_members_as_percent_of_their_mean_size": 173.3}}}, {"quantity": "the largest rise on the whole way from the reactants to the products, any desorption included, in eV", "methods_and_checks": ["Plane-wave PAW DFT on slabs in VASP 6.6.1, with no zero-point terms. A learned potential proposed the structures, r²SCAN+rVV10 converged them, and any other method is a single point on those. Where 17 saddles from the same search were set against experiments, mostly for small molecules on silicon and metals, r²SCAN+rVV10's energy from the gas was off by 0.38 eV on average (70% of their mean size), and too low in 16. Against seven measured activation energies of eliminations from silanes, halodisilanes and germanes in the gas, r²SCAN+rVV10 with zero-point terms was off by 0.18 eV on average (8%), and missed our mark on the changes between like reactions (0.28 eV off, or about 100% of their mean size). On those molecules ωB97M-V (7%) and CCSD(T) (5%) met our marks. The highest step of one atom's removal didn't predict the measured activation energies of eight whole etches of Si and SiO₂, and missed our mark. Three of those, all by halogens or their atoms, had a stage for which no path to a stable product was found, and the other five were off by 0.8 eV on average (about 80%). These checks, and any counts of repeated searches, are from calculations in our DFT code, another code. The quickest 26 of 28 steps that were searched afresh in both codes had the same sort of outcome, though in one a search found only a part of the path. Their r²SCAN+rVV10 barriers and other energies differed by a mean 0.018 eV (under 2%), and by at most 0.05 eV but for two reaction energies (0.13 and 0.28 eV), whose searches probably found different products. The other 2 weren't compared. RPBE has no dispersion term, so can put a state that dispersion binds, as it does a large adsorbed molecule, far too high. The methods' agreement is therefore also counted without it. A value “on a cluster” is a hybrid's on the slab, corrected to the named method on a cluster that is cut from it, and so isn't independent of that hybrid's."], "members": [{"member": "to *Ge (a back bond)", "note": "Its own record lists a doubt. On its path the second molecule reacts by itself, and relays no proton, and the first only takes its place afterwards. Earlier steps pressed their atoms into a tight place, and the value includes the relief of any strain there.", "r²SCAN+rVV10": 1.67, "HSE06-D3(BJ)": 1.85, "rev-vdW-DF2": 1.59, "RPBE": 1.66, "ωB97M-V on a cluster": 1.93}, {"member": "to *GeH (a chain bond)", "note": "Earlier steps pressed their atoms into a tight place, and the value includes the relief of any strain there.", "r²SCAN+rVV10": 1.82, "HSE06-D3(BJ)": 2.13, "rev-vdW-DF2": 1.73, "RPBE": 2.07, "ωB97M-V on a cluster": 2.34}], "agreement": {"margin": 0.03, "all methods but RPBE and ωB97M-V on a cluster": {"on_each_member's_sign": {"agree": 2, "disagree": 0}, "on_each_pair's_order": {"agree": 1, "disagree": 0}}, "all methods": {"on_each_member's_sign": {"agree": 2, "disagree": 0}, "on_each_pair's_order": {"agree": 1, "disagree": 0}}, "HSE06-D3(BJ) against r²SCAN+rVV10": {"on_each_member's_sign": {"agree": 2, "disagree": 0}, "on_each_pair's_order": {"agree": 1, "disagree": 0}, "mean_difference": 0.245, "mean_absolute_difference_as_percent_of_the_mean_size": 14.0, "mean_absolute_difference_in_changes_between_members_as_percent_of_their_mean_size": 86.7}, "rev-vdW-DF2 against r²SCAN+rVV10": {"on_each_member's_sign": {"agree": 2, "disagree": 0}, "on_each_pair's_order": {"agree": 1, "disagree": 0}, "mean_difference": -0.085, "mean_absolute_difference_as_percent_of_the_mean_size": 4.9, "mean_absolute_difference_in_changes_between_members_as_percent_of_their_mean_size": 6.7}, "RPBE against r²SCAN+rVV10": {"on_each_member's_sign": {"agree": 2, "disagree": 0}, "on_each_pair's_order": {"agree": 1, "disagree": 0}, "mean_difference": 0.12, "mean_absolute_difference_as_percent_of_the_mean_size": 7.4, "mean_absolute_difference_in_changes_between_members_as_percent_of_their_mean_size": 173.3}, "ωB97M-V on a cluster against r²SCAN+rVV10": {"on_each_member's_sign": {"agree": 2, "disagree": 0}, "on_each_pair's_order": {"agree": 1, "disagree": 0}, "mean_difference": 0.39, "mean_absolute_difference_as_percent_of_the_mean_size": 22.3, "mean_absolute_difference_in_changes_between_members_as_percent_of_their_mean_size": 173.3}}}, {"quantity": "the saddle's energy from the gas, in eV", "methods_and_checks": ["Plane-wave PAW DFT on slabs in VASP 6.6.1, with no zero-point terms. A learned potential proposed the structures, r²SCAN+rVV10 converged them, and any other method is a single point on those. Where 17 saddles from the same search were set against experiments, mostly for small molecules on silicon and metals, r²SCAN+rVV10's energy from the gas was off by 0.38 eV on average (70% of their mean size), and too low in 16. Against seven measured activation energies of eliminations from silanes, halodisilanes and germanes in the gas, r²SCAN+rVV10 with zero-point terms was off by 0.18 eV on average (8%), and missed our mark on the changes between like reactions (0.28 eV off, or about 100% of their mean size). On those molecules ωB97M-V (7%) and CCSD(T) (5%) met our marks. The highest step of one atom's removal didn't predict the measured activation energies of eight whole etches of Si and SiO₂, and missed our mark. Three of those, all by halogens or their atoms, had a stage for which no path to a stable product was found, and the other five were off by 0.8 eV on average (about 80%). These checks, and any counts of repeated searches, are from calculations in our DFT code, another code. The quickest 26 of 28 steps that were searched afresh in both codes had the same sort of outcome, though in one a search found only a part of the path. Their r²SCAN+rVV10 barriers and other energies differed by a mean 0.018 eV (under 2%), and by at most 0.05 eV but for two reaction energies (0.13 and 0.28 eV), whose searches probably found different products. The other 2 weren't compared. RPBE has no dispersion term, so can put a state that dispersion binds, as it does a large adsorbed molecule, far too high. The methods' agreement is therefore also counted without it. A value “on a cluster” is a hybrid's on the slab, corrected to the named method on a cluster that is cut from it, and so isn't independent of that hybrid's."], "members": [{"member": "to *Ge (a back bond)", "note": "Its own record lists a doubt. On its path the second molecule reacts by itself, and relays no proton, and the first only takes its place afterwards. Earlier steps pressed their atoms into a tight place, and the value includes the relief of any strain there.", "r²SCAN+rVV10": 0.72, "HSE06-D3(BJ)": 1.0, "rev-vdW-DF2": 0.72, "RPBE": 1.19, "ωB97M-V on a cluster": 1.19}, {"member": "to *GeH (a chain bond)", "note": "Earlier steps pressed their atoms into a tight place, and the value includes the relief of any strain there.", "r²SCAN+rVV10": 0.92, "HSE06-D3(BJ)": 1.36, "rev-vdW-DF2": 0.92, "RPBE": 1.66, "ωB97M-V on a cluster": 1.59}], "agreement": {"margin": 0.03, "all methods but RPBE and ωB97M-V on a cluster": {"on_each_member's_sign": {"agree": 2, "disagree": 0}, "on_each_pair's_order": {"agree": 1, "disagree": 0}}, "all methods": {"on_each_member's_sign": {"agree": 2, "disagree": 0}, "on_each_pair's_order": {"agree": 1, "disagree": 0}}, "HSE06-D3(BJ) against r²SCAN+rVV10": {"on_each_member's_sign": {"agree": 2, "disagree": 0}, "on_each_pair's_order": {"agree": 1, "disagree": 0}, "mean_difference": 0.36, "mean_absolute_difference_as_percent_of_the_mean_size": 43.9, "mean_absolute_difference_in_changes_between_members_as_percent_of_their_mean_size": 80.0}, "rev-vdW-DF2 against r²SCAN+rVV10": {"on_each_member's_sign": {"agree": 2, "disagree": 0}, "on_each_pair's_order": {"agree": 1, "disagree": 0}, "mean_difference": 0.0, "mean_absolute_difference_as_percent_of_the_mean_size": 0.0, "mean_absolute_difference_in_changes_between_members_as_percent_of_their_mean_size": 0.0}, "RPBE against r²SCAN+rVV10": {"on_each_member's_sign": {"agree": 2, "disagree": 0}, "on_each_pair's_order": {"agree": 1, "disagree": 0}, "mean_difference": 0.605, "mean_absolute_difference_as_percent_of_the_mean_size": 73.8, "mean_absolute_difference_in_changes_between_members_as_percent_of_their_mean_size": 135.0}, "ωB97M-V on a cluster against r²SCAN+rVV10": {"on_each_member's_sign": {"agree": 2, "disagree": 0}, "on_each_pair's_order": {"agree": 1, "disagree": 0}, "mean_difference": 0.57, "mean_absolute_difference_as_percent_of_the_mean_size": 69.5, "mean_absolute_difference_in_changes_between_members_as_percent_of_their_mean_size": 100.0}}}, {"quantity": "the adsorption energy, in eV", "methods_and_checks": ["Plane-wave PAW DFT on slabs in VASP 6.6.1, with no zero-point terms. A learned potential proposed the structures, r²SCAN+rVV10 converged them, and any other method is a single point on those. Where 17 saddles from the same search were set against experiments, mostly for small molecules on silicon and metals, r²SCAN+rVV10's energy from the gas was off by 0.38 eV on average (70% of their mean size), and too low in 16. Against seven measured activation energies of eliminations from silanes, halodisilanes and germanes in the gas, r²SCAN+rVV10 with zero-point terms was off by 0.18 eV on average (8%), and missed our mark on the changes between like reactions (0.28 eV off, or about 100% of their mean size). On those molecules ωB97M-V (7%) and CCSD(T) (5%) met our marks. The highest step of one atom's removal didn't predict the measured activation energies of eight whole etches of Si and SiO₂, and missed our mark. Three of those, all by halogens or their atoms, had a stage for which no path to a stable product was found, and the other five were off by 0.8 eV on average (about 80%). These checks, and any counts of repeated searches, are from calculations in our DFT code, another code. The quickest 26 of 28 steps that were searched afresh in both codes had the same sort of outcome, though in one a search found only a part of the path. Their r²SCAN+rVV10 barriers and other energies differed by a mean 0.018 eV (under 2%), and by at most 0.05 eV but for two reaction energies (0.13 and 0.28 eV), whose searches probably found different products. The other 2 weren't compared. RPBE has no dispersion term, so can put a state that dispersion binds, as it does a large adsorbed molecule, far too high. The methods' agreement is therefore also counted without it. A value “on a cluster” is a hybrid's on the slab, corrected to the named method on a cluster that is cut from it, and so isn't independent of that hybrid's."], "members": [{"member": "to *Ge (a back bond)", "note": "Its own record lists a doubt. On its path the second molecule reacts by itself, and relays no proton, and the first only takes its place afterwards. Earlier steps pressed their atoms into a tight place, and the value includes the relief of any strain there.", "r²SCAN+rVV10": -0.95, "HSE06-D3(BJ)": -0.84, "rev-vdW-DF2": -0.87, "RPBE": -0.47, "ωB97M-V on a cluster": -0.74}, {"member": "to *GeH (a chain bond)", "note": "Earlier steps pressed their atoms into a tight place, and the value includes the relief of any strain there.", "r²SCAN+rVV10": -0.9, "HSE06-D3(BJ)": -0.77, "rev-vdW-DF2": -0.81, "RPBE": -0.41, "ωB97M-V on a cluster": -0.75}], "agreement": {"margin": 0.03, "all methods but RPBE and ωB97M-V on a cluster": {"on_each_member's_sign": {"agree": 2, "disagree": 0}, "on_each_pair's_order": {"agree": 1, "disagree": 0}}, "all methods": {"on_each_member's_sign": {"agree": 2, "disagree": 0}, "on_each_pair's_order": {"agree": 0, "disagree": 0, "too_close_to_tell": 1}}, "HSE06-D3(BJ) against r²SCAN+rVV10": {"on_each_member's_sign": {"agree": 2, "disagree": 0}, "on_each_pair's_order": {"agree": 1, "disagree": 0}, "mean_difference": 0.12, "mean_absolute_difference_as_percent_of_the_mean_size": 13.0, "mean_absolute_difference_in_changes_between_members_as_percent_of_their_mean_size": 40.0}, "rev-vdW-DF2 against r²SCAN+rVV10": {"on_each_member's_sign": {"agree": 2, "disagree": 0}, "on_each_pair's_order": {"agree": 1, "disagree": 0}, "mean_difference": 0.085, "mean_absolute_difference_as_percent_of_the_mean_size": 9.2, "mean_absolute_difference_in_changes_between_members_as_percent_of_their_mean_size": 20.0}, "RPBE against r²SCAN+rVV10": {"on_each_member's_sign": {"agree": 2, "disagree": 0}, "on_each_pair's_order": {"agree": 1, "disagree": 0}, "mean_difference": 0.485, "mean_absolute_difference_as_percent_of_the_mean_size": 52.4, "mean_absolute_difference_in_changes_between_members_as_percent_of_their_mean_size": 20.0}, "ωB97M-V on a cluster against r²SCAN+rVV10": {"on_each_member's_sign": {"agree": 2, "disagree": 0}, "on_each_pair's_order": {"agree": 0, "disagree": 0, "too_close_to_tell": 1}, "mean_difference": 0.18, "mean_absolute_difference_as_percent_of_the_mean_size": 19.5, "mean_absolute_difference_in_changes_between_members_as_percent_of_their_mean_size": 120.0}}}, {"quantity": "the reaction energy, in eV", "methods_and_checks": ["Plane-wave PAW DFT on slabs in VASP 6.6.1, with no zero-point terms. A learned potential proposed the structures, r²SCAN+rVV10 converged them, and any other method is a single point on those. Where 17 saddles from the same search were set against experiments, mostly for small molecules on silicon and metals, r²SCAN+rVV10's energy from the gas was off by 0.38 eV on average (70% of their mean size), and too low in 16. Against seven measured activation energies of eliminations from silanes, halodisilanes and germanes in the gas, r²SCAN+rVV10 with zero-point terms was off by 0.18 eV on average (8%), and missed our mark on the changes between like reactions (0.28 eV off, or about 100% of their mean size). On those molecules ωB97M-V (7%) and CCSD(T) (5%) met our marks. The highest step of one atom's removal didn't predict the measured activation energies of eight whole etches of Si and SiO₂, and missed our mark. Three of those, all by halogens or their atoms, had a stage for which no path to a stable product was found, and the other five were off by 0.8 eV on average (about 80%). These checks, and any counts of repeated searches, are from calculations in our DFT code, another code. The quickest 26 of 28 steps that were searched afresh in both codes had the same sort of outcome, though in one a search found only a part of the path. Their r²SCAN+rVV10 barriers and other energies differed by a mean 0.018 eV (under 2%), and by at most 0.05 eV but for two reaction energies (0.13 and 0.28 eV), whose searches probably found different products. The other 2 weren't compared. RPBE has no dispersion term, so can put a state that dispersion binds, as it does a large adsorbed molecule, far too high. The methods' agreement is therefore also counted without it. A value “on a cluster” is a hybrid's on the slab, corrected to the named method on a cluster that is cut from it, and so isn't independent of that hybrid's."], "members": [{"member": "to *Ge (a back bond)", "note": "Its own record lists a doubt. On its path the second molecule reacts by itself, and relays no proton, and the first only takes its place afterwards. Earlier steps pressed their atoms into a tight place, and the value includes the relief of any strain there.", "r²SCAN+rVV10": -0.56, "HSE06-D3(BJ)": -0.44, "rev-vdW-DF2": -0.48, "RPBE": -0.59, "ωB97M-V on a cluster": -0.58}, {"member": "to *GeH (a chain bond)", "note": "Earlier steps pressed their atoms into a tight place, and the value includes the relief of any strain there. It's to the lowest product found. The path's own is +0.23 eV in r²SCAN+rVV10.", "r²SCAN+rVV10": 0.01, "HSE06-D3(BJ)": 0.19, "rev-vdW-DF2": 0.16, "RPBE": 0.63}], "agreement": {"margin": 0.03, "all methods but RPBE and ωB97M-V on a cluster": {"on_each_member's_sign": {"agree": 1, "disagree": 0, "too_close_to_tell": 1}, "on_each_pair's_order": {"agree": 1, "disagree": 0}}, "all methods": {"on_each_member's_sign": {"agree": 1, "disagree": 0, "too_close_to_tell": 1}, "on_each_pair's_order": {"agree": 1, "disagree": 0}}, "HSE06-D3(BJ) against r²SCAN+rVV10": {"on_each_member's_sign": {"agree": 1, "disagree": 0, "too_close_to_tell": 1}, "on_each_pair's_order": {"agree": 1, "disagree": 0}, "mean_difference": 0.15, "mean_absolute_difference_as_percent_of_the_mean_size": 52.6, "mean_absolute_difference_in_changes_between_members_as_percent_of_their_mean_size": 10.5}, "rev-vdW-DF2 against r²SCAN+rVV10": {"on_each_member's_sign": {"agree": 1, "disagree": 0, "too_close_to_tell": 1}, "on_each_pair's_order": {"agree": 1, "disagree": 0}, "mean_difference": 0.115, "mean_absolute_difference_as_percent_of_the_mean_size": 40.4, "mean_absolute_difference_in_changes_between_members_as_percent_of_their_mean_size": 12.3}, "RPBE against r²SCAN+rVV10": {"on_each_member's_sign": {"agree": 1, "disagree": 0, "too_close_to_tell": 1}, "on_each_pair's_order": {"agree": 1, "disagree": 0}, "mean_difference": 0.295, "mean_absolute_difference_as_percent_of_the_mean_size": 114.0, "mean_absolute_difference_in_changes_between_members_as_percent_of_their_mean_size": 114.0}}}]}